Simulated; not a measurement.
{"formula": "Ge4Se3S", "space_group": "P-1", "property": "a dopant's or impurity's charge states, levels and formation energy", "of": {"defect": "Cl on S's site"}, "series": ["Guests on S's site in Ge4Se3S (P-1)", "Cl on S's site in different crystals"], "results": {"r²SCAN+rVV10": {"method": {"name": "r²SCAN+rVV10 supercell at one k-point, searched from several starting structures in PBEsol, corrected for its size, and set against HSE06's band edges, with the energies of the states that are stable or nearly so from a larger supercell of 144 atoms at four k-points", "program": "VASP 6.6.1 for the supercells and the alignment of the band edges, and our DFT code for the host's permittivities, gap in HSE06 and competing phases, with our own scripts for the search, the relaxations and the size correction", "known_error": "As it's run here, 16 levels of single donors were 0.12 eV from measured ones on average, or 39% of their mean depth. It gave no value for 4 more, which may be the harder ones. The tests of the method as it's run here weren't blind: the calculation, and our rules for which values count, were refined after results on those cases had been seen, though nothing was fitted to them. With earlier builds and no larger supercell, a blind test missed our pass mark on 20 donors, whose depths were 0.15 eV from measured ones on average (75% of the mean depth). Formation energies were checked only for 8 interstitial 3d metals in Si, and were 0.43 eV (16%) from measured ones on average, and mostly too low.", "formation_energies": "They are VASP's, all raised by 0.01 eV, which is our DFT code's difference from it on single points at a charge of +1, each with its own elements. That is because VASP's PAW files here are lighter."}, "values": {"host_band_gap_in_HSE06_eV": 1.46, "stable_charges": [1, 0], "further_charges_may_be_stable": true, "transition_levels": [{"charges": "+1/0", "rests_on": "a hydrogen-like model with r²SCAN's band mass", "above_valence_band_eV": 1.44, "below_conduction_band_eV": 0.01, "kind": "shallow donor"}], "formation_energy_with_fermi_level_at_valence_band_top_eV": {"+1": 0.12, "0": 1.56}, "formation_energy_with_fermi_level_in_mid_gap_eV": 0.85, "growth_for_these_energies": {"favours_the_defect": "most", "chemical_potentials_from_elements_at_0_K_eV": {"Cl": -1.44, "S": -0.6}, "in_equilibrium_with": ["the phases into which the crystal would decompose, in its place", "elemental Ge", "solid GeS₂ from the Materials Project", "solid GeCl₄ from the Materials Project"]}}, "bader_charges": {"method": "Bader's partition of r²SCAN+rVV10's density in our DFT code, on VASP's structures and spins, in units of e. They are usually much smaller than formal charges.", "by_the_cell's_charge": {"+1": {"guest": -0.61, "atom_that_it_replaces": -0.86, "nearest_neighbours": [{"element": "Ge", "count": 2, "mean_charge": 0.81, "in_the_perfect_crystal": 0.74}]}}}, "second_code": {"method": "Our DFT code repeated the stable states in r²SCAN+rVV10 as single points on VASP's structures and spins, with its own PAW files and its own energies of the elements. It then searched each for a lower electronic state, with the spin free and the atoms held. The structures, the band edges, any change in a larger supercell and any hydrogen-like estimate are taken from the first calculation, so those aren't checked.", "formation_energy_from_the_elements_in_mid_gap": {"VASP_eV": -0.01, "dft_eV": 0.0}, "search_by_charge": {"+1": "It found no state more than 0.05 eV lower."}}}, "HSE06": {"method": {"name": "HSE06 supercell at one k-point, with the atoms relaxed from where r²SCAN+rVV10 left them after a search in PBEsol, and corrected for its size, with r²SCAN+rVV10's changes of energy in a larger supercell of 144 atoms at four k-points", "program": "Our DFT code, after the semilocal runs in VASP 6.6.1, with our own scripts for the search, the relaxations and the size correction", "known_error": "As it's run here, 19 levels of single donors were 0.10 eV from measured ones on average, or 32% of their mean depth. It gave no value for 1 more, which may be the harder ones. The tests of the method as it's run here weren't blind: the calculation, and our rules for which values count, were refined after results on those cases had been seen, though nothing was fitted to them. With an earlier build of VASP, no larger supercell and the atoms held, a blind test missed our pass mark on 20 donors, whose depths were 0.13 eV from measured ones on average (59% of the mean depth)."}, "values": {"host_band_gap_eV": 1.46, "stable_charges": [1, 0], "further_charges_may_be_stable": true, "transition_levels": [{"charges": "+1/0", "rests_on": "a hydrogen-like model with r²SCAN's band mass", "above_valence_band_eV": 1.45, "below_conduction_band_eV": 0.01, "kind": "shallow donor"}]}}, "DD-RSH-CAM": {"method": {"name": "DD-RSH-CAM supercell at one k-point, with the atoms relaxed from where r²SCAN+rVV10 left them after a search in PBEsol, and corrected for its size, with r²SCAN+rVV10's changes of energy in a larger supercell of 144 atoms at four k-points", "program": "Our DFT code, after the semilocal runs in VASP 6.6.1, with our own scripts for the search, the relaxations and the size correction", "known_error": "As it's run here, 20 levels of single donors were 0.15 eV from measured ones on average, or 50% of their mean depth, and mostly too deep. The tests of the method as it's run here weren't blind: the calculation, and our rules for which values count, were refined after results on those cases had been seen, though nothing was fitted to them. With an earlier build of VASP, no larger supercell and the atoms held, a blind test missed our pass mark on 17 donors, whose depths were 0.19 eV from measured ones on average (79% of the mean depth)."}, "values": {"host_band_gap_eV": 1.41, "stable_charges": [1, 0], "further_charges_may_be_stable": true, "transition_levels": [{"charges": "+1/0", "rests_on": "a hydrogen-like model with r²SCAN's band mass", "above_valence_band_eV": 1.4, "below_conduction_band_eV": 0.01, "kind": "shallow donor"}]}}}, "agreement": "The functionals r²SCAN+rVV10, HSE06 and DD-RSH-CAM agree that this defect can turn positive (a donor level), and that it is stable at a charge of +1 and 0. A level counts here however deep it is, and needn't dope the crystal. Further charges may be stable in each. The one level that can be compared is (+1/0): r²SCAN+rVV10, HSE06 and DD-RSH-CAM make it shallow by the same hydrogen-like model, and differ by under 1% of the gap. These results aren't independent: the hybrids start from r²SCAN+rVV10's structures and spins, or from each other's, and try no other charge, and r²SCAN+rVV10 takes HSE06's band edges.", "formation_energy_from_the_elements_in_mid_gap": {"about": "The guest comes from its element at 0 K, and any atom that it replaces returns to its own, so no compound limits their chemical potentials. The Fermi level is in the middle of HSE06's gap, and each method has its own lowest charge there. The elements have r²SCAN's structures and magnetic orders in each method, but for weak moments and moves worth under 0.05 eV, and any change that r²SCAN found in a larger supercell is added in each. Unless it's noted otherwise, the r²SCAN and rev-vdW-DF2 values are VASP's, shifted by our DFT code's difference from it on single points in r²SCAN. The HSE06 value comes from the same code and supercells as its levels, with no dispersion forces. The rev-vdW-DF2 value comes from single points in VASP on r²SCAN's structures and spins, at each charge within 0.5 eV of the lowest in r²SCAN. HSE06's and rev-vdW-DF2's formation energies haven't been checked against measurements.", "r²SCAN+rVV10": {"program": "VASP, shifted towards our DFT code", "charge": 1, "energy_eV": 0.0}, "HSE06": {"program": "our DFT code", "charge": 1, "energy_eV": 0.12, "by_charge_with_fermi_level_at_valence_band_top_eV": {"+1": -0.61}}, "rev-vdW-DF2": {"program": "VASP, shifted towards our DFT code", "charge": 1, "energy_eV": -0.11}, "agreement": {"on_the_sign": "they disagree", "spread_eV": 0.23}}, "explaining_quantities": {"about": "These are for the first supercell, and the charges that came out stable, except those whose energy is only an estimate. Each functional relaxes from the last one's structure, and stops once it's predicted to gain under 8 meV more (16 in r²SCAN, after its first step), so distances may be a few hundredths of an Å off its own minimum, or still the last one's. One k-point can split bonds that should be equal, by as much as 6% for a soft centre in a narrow gap, and so a splitting of that size doesn't show a real distortion. A guest's move off its site may be false too. Orbitals are Kohn–Sham ones at the supercell's one k-point, which misses the band edges, and count from that functional's own valence-band top with no correction for the cell's charge, so they aren't transition levels. The nearest atoms needn't all be bonded.", "host_band_edges_on_r²SCAN+rVV10's_structure_with_the_mean_potentials_aligned": {"r²SCAN+rVV10": {"valence_band_top_eV": 0.0, "conduction_band_bottom_eV": 1.1}, "HSE06": {"valence_band_top_eV": -0.16, "conduction_band_bottom_eV": 1.3}}, "host_static_permittivity_in_r²SCAN_principal_values": [17.0, 17.6, 21.9], "r²SCAN+rVV10": {"moments_and_shares": "within VASP's atomic spheres", "nearest_atoms_of_the_replaced_atom_Å": {"Ge": [2.44, 2.44, 2.45]}, "by_charge": {"+1": {"nearest_atoms_Å": {"Ge": [2.52, 2.54, 3.38]}, "guest_off_its_site_Å": 0.15, "largest_move_of_a_host_atom_Å": 0.89, "the_cell's_moment_μB": 0, "highest_filled_orbital": {"eV": -0.17, "percent_on_the_guest": 1}, "lowest_empty_orbital": {"eV": 1.19, "percent_on_the_guest": 1}}}}, "HSE06": {"moments_and_shares": "Hirshfeld's and Voronoi's, in our DFT code", "nearest_atoms_of_the_replaced_atom_Å": {"Ge": [2.43, 2.43, 2.43]}, "by_charge": {"+1": {"nearest_atoms_Å": {"Ge": [2.51, 2.53, 3.38]}, "guest_off_its_site_Å": 0.16, "largest_move_of_a_host_atom_Å": 0.88, "the_cell's_moment_μB": 0, "highest_filled_orbital": {"eV": -0.17, "percent_on_the_guest": 1}, "lowest_empty_orbital": {"eV": 1.56, "percent_on_the_guest": 1}}}}, "DD-RSH-CAM": {"moments_and_shares": "Hirshfeld's and Voronoi's, in our DFT code", "nearest_atoms_of_the_replaced_atom_Å": {"Ge": [2.43, 2.44, 2.44]}, "by_charge": {"+1": {"nearest_atoms_Å": {"Ge": [2.51, 2.52, 3.39]}, "guest_off_its_site_Å": 0.16, "largest_move_of_a_host_atom_Å": 0.89, "the_cell's_moment_μB": 0, "highest_filled_orbital": {"eV": -0.15, "percent_on_the_guest": 1}, "lowest_empty_orbital": {"eV": 1.52, "percent_on_the_guest": 1}}}}}, "structure": {"host": {"relaxed_in": "r²SCAN+rVV10", "relaxed_by": "our DFT code", "cell": {"a": 5.879, "b": 5.879, "c": 11.485, "alpha": 101.76, "beta": 102.22, "gamma": 100.71}, "sites": [["Ge", "2i", 0.1277, 0.246, 0.1248], ["Ge", "2i", 0.2418, 0.616, 0.6208], ["Ge", "2i", 0.2437, 0.8702, 0.3798], ["Ge", "2i", 0.3627, 0.2547, 0.8678], ["Se", "2i", 0.2075, 0.697, 0.1512], ["Se", "2i", 0.2975, 0.8064, 0.8498], ["Se", "2i", 0.3033, 0.2989, 0.3545], ["S", "2i", 0.1889, 0.2112, 0.6502]], "starting_structure": "an ordered model of a disordered alloy, made by putting other elements into a structure from the Materials Project or the Crystallography Open Database and relaxing it with the learned potential PET-OMat"}, "defect_in_r²SCAN+rVV10": {"supercell_vectors_Å": [[-11.759, 0.017, -0.021], [3.539, -2.952, -10.849], [-3.71, -11.548, 0.007]], "the_16_nearest_atoms_from_the_guest_by_charge_Å": {"+1": [["Ge", 0.02, 2.5, -0.33], ["Ge", -2.48, -0.48, -0.3], ["Ge", 0.88, -0.74, 3.18], ["Ge", 1.48, -1.28, -2.92], ["Se", -2.77, -0.09, 2.19], ["Se", -0.38, 2.78, 2.18], ["Ge", 3.62, -0.53, -0.31], ["Ge", 1.17, -3.48, -0.34], ["Se", 1.43, 1.26, -3.21], ["Se", -2.24, -2.99, -0.01], ["Se", 2.54, 2.74, -0.01], ["S", -0.9, -1.66, -3.25], ["Se", 0.74, -3.06, 2.21], ["Se", 3.18, -0.15, 2.22], ["Ge", -1.92, 1.71, -2.91], ["Se", -3.32, 2.75, -0.04]]}}}, "notes": {"on all the methods": ["Charges from +1 to −1 were calculated, in a supercell of 64 atoms whose images lie 11.8 Å apart. There, at one mean-value k-point, away from Γ, VASP relaxed 16 defect structures with PBEsol, and then, with r²SCAN+rVV10, the best at each charge that the defect held. A relaxation stops, often at its first step in the second functional, once it is predicted to gain under 4 meV more in the first or 8 meV in the second (16 after its first step), and that gain is counted. One that runs out of steps may have up to 50 meV left. The size correction (after Kumagai and Oba) uses a static permittivity of 17 to 22 by axis. Of the structures in PBEsol, 4 began from random distortions, at a charge of +1. Where PBEsol left other forms near the best there, the lowest few were relaxed in r²SCAN+rVV10 too. That stage found no clearly lower state that is counted.", "At a charge of −1 the extra electrons spread widely from each of the search's usual starting structures that settled in PBEsol, whose conduction band lies too low. So four distorted starting structures were relaxed again at a k-point where that band lies 0.48 eV higher. The lowest structure that kept those electrons localised wasn't the best at that charge back at the usual k-point. A DX centre isn't ruled out.", "Only the nearest neighbours are listed, so longer bonds may be left out.", "Every value leaves out spin–orbit coupling, which in r²SCAN+rVV10 hardly changes the host's gap.", "The host was relaxed with its symmetry kept. On a coarser k-mesh that both codes took, VASP's gap with the supercell's PAW files differs from our DFT code's in HSE06 by −0.006 eV (−0.4%), and in DD-RSH-CAM by +0.026 eV (+1.8%).", "DD-RSH-CAM's share of exact exchange comes from the electronic permittivity in r²SCAN, and wasn't made self-consistent. Fitted to the screening in the random-phase approximation on r²SCAN's bands, its inverse range is 1.24 Å⁻¹.", "The search can still miss a lower structure. In 91 settled defects of a random sample, twelve further random starting structures at each charge that they held lowered the least energy at some Fermi level by over 0.1 eV in 11, in r²SCAN's first supercell. The median of those falls was 0.4 eV (17% of the gap), and the largest 1.9 eV. Counting unstable charges too, 27 of 424 states fell by over 0.1 eV. This record's values include no such further random structures.", "To scale any error here, 0.1 eV is 6.9% of this crystal's gap in HSE06. The tests and other runs of ours that the methods' notes cite mostly used earlier builds of the programs."], "on r²SCAN+rVV10": ["Aligned by the mean electrostatic potential, HSE06's valence-band top lies 0.16 eV below r²SCAN+rVV10's, and its conduction-band bottom 0.19 eV above r²SCAN+rVV10's, whose gap is 1.10 eV with the supercell's settings. Unless it is said below, a deep level stays put while those edges move, so its depth changes by that edge's shift.", "With r²SCAN+rVV10, VASP also relaxed the states that are stable or nearly so in a larger supercell, of 144 atoms whose images lie 15.6 Å apart, and corrected them likewise. That changed their energies by +0.03 eV at +1. In that cell they and the perfect crystal were last relaxed with four k-points in place of one, which by itself changed their energies by up to 0.01 eV. The results include those changes, while the structures are the first cell's. Any other charge takes the change of the nearest one that was repeated. Counting from the valence-band top, the first cell alone gave (+1/0) shallow, about 0.011 eV from the conduction-band bottom by a hydrogen-like model.", "The level (+1/0) is shallow: no deeper state of its electron was found by a search that began in PBEsol, and a hydrogen-like model with a calculated band mass of 0.28 free-electron masses binds it by roughly 0.011 eV.", "At a charge of +1, it has 2 Ge at 2.53 Å, where S had 3 Ge at 2.44 Å (of which 1 Ge is now 3.38 Å away), and one Ge atom has moved 0.9 Å away from the defect's site.", "These energies put the crystal 31 meV per atom above its competing phases of other formulas, so it is taken as level with them, which narrows the chemical potentials' range or fixes them.", "Cl₂ is taken as no richer than at 1000 K and 1 bar, and all else is at 0 K.", "The chemical potentials rest on energies at 0 K in r²SCAN+rVV10, by our DFT code, of the elements, the host and any competing phases, each relaxed within its symmetry and searched for lower magnetic states in small cells. Those phases were picked from lists of known and predicted crystals by earlier calculations and learned potentials' estimates, so one may have been missed. Unmeasured cells that seem to be only the host with a little of the guest weren't counted.", "The potentials depend on a compound that is made of molecules, and is counted as a solid at 0 K. If it's a gas in a real growth, the defect's cost could differ by an eV or more."], "on HSE06": ["Our DFT code then relaxed the perfect cell and two of the defect's structures in HSE06, on the same lattice but without dispersion forces. The perfect cell's atoms moved by up to 0.02 Å, which gained 0.02 eV, and the defect's structures were given the same moves beforehand. The valence-band top and the gap of 1.47 eV are HSE06's by our DFT code for the crystal's own cell, whose atoms were relaxed likewise, but on a k-mesh and with its symmetry kept. That widened the gap by 0.01 eV.", "At each structure's end our DFT code searched for a lower electronic state, with the net spin free. The atoms were held in that search, so it can miss a state that is lower only once they have moved. For the states that count it found none more than 0.03 eV lower.", "With r²SCAN+rVV10, VASP also relaxed the states that are stable or nearly so in a larger supercell, of 144 atoms whose images lie 15.6 Å apart, and corrected them likewise. That changed their energies by +0.03 eV at +1. In that cell they and the perfect crystal were last relaxed with four k-points in place of one, which by itself changed their energies by up to 0.01 eV. HSE06 wasn't run in that cell, and its energies at those charges are given the same changes. Any other charge takes the change of the nearest one that was repeated.", "As the Fermi level rises through the gap, the defect's charge goes from +1 to 0. (+1/0) is shallow: no deeper state of its electron was found, and a hydrogen-like model with a calculated band mass of 0.28 free-electron masses binds it by roughly 0.011 eV. No negative state was found to be stable in the gap.", "Counting from the valence-band top, the study from r²SCAN+rVV10's energies, in HSE06's gap of 1.46 eV on r²SCAN's structure, has (+1/0) shallow, about 0.011 eV from the conduction-band bottom by a hydrogen-like model.", "At a charge of +1, it has 2 Ge at 2.52 Å, where S had 3 Ge at 2.43 Å (of which 1 Ge is now 3.38 Å away), and one Ge atom has moved 0.9 Å away from the defect's site.", "In HSE06 some of the charge is in a band at a charge of 0, so that state is left out.", "The defect's own relaxation in HSE06 gained 0.02 eV at +1.", "These further numbers aren't settled. A state at a charge of 0 isn't counted, since some of the charge is in a band. If it is counted, then by HSE06's own states, at +1 and 0, (+1/0) lies 0.08 eV below the conduction-band bottom. The energy of so spread an electron depends on the cell. At its one k-point, the perfect crystal's lowest empty level lies 0.14 eV above the conduction-band bottom, and the electron gains up to 0.09 eV by exchange with itself.", "A shallow level's depth isn't the hybrid's own, since the model takes the mass and permittivity that the study in r²SCAN used."], "on DD-RSH-CAM": ["Our DFT code then relaxed the perfect cell and two of the defect's structures in DD-RSH-CAM, on the same lattice but without dispersion forces. The perfect cell's atoms moved by up to 0.02 Å, which gained 0.01 eV, and the defect's structures were given the same moves beforehand. The valence-band top and the gap of 1.41 eV are DD-RSH-CAM's by our DFT code for the crystal's own cell, whose atoms were relaxed likewise, but on a k-mesh and with its symmetry kept. That hardly changed the gap. DD-RSH-CAM's share of exact exchange falls from 100% at short range to 8% at long range, which is the inverse of the crystal's electronic permittivity, and is half way between at 0.4 Å.", "At each structure's end our DFT code searched for a lower electronic state, with the net spin free. The atoms were held in that search, so it can miss a state that is lower only once they have moved. For the states that count it found none more than 0.03 eV lower.", "With r²SCAN+rVV10, VASP also relaxed the states that are stable or nearly so in a larger supercell, of 144 atoms whose images lie 15.6 Å apart, and corrected them likewise. That changed their energies by +0.03 eV at +1. In that cell they and the perfect crystal were last relaxed with four k-points in place of one, which by itself changed their energies by up to 0.01 eV. DD-RSH-CAM wasn't run in that cell, and its energies at those charges are given the same changes. Any other charge takes the change of the nearest one that was repeated.", "As the Fermi level rises through the gap, the defect's charge goes from +1 to 0. (+1/0) is shallow: no deeper state of its electron was found, and a hydrogen-like model with a calculated band mass of 0.28 free-electron masses binds it by roughly 0.011 eV. No negative state was found to be stable in the gap.", "Counting from the valence-band top, the study from r²SCAN+rVV10's energies, in HSE06's gap of 1.5 eV, has (+1/0) shallow, about 0.011 eV from the conduction-band bottom by a hydrogen-like model.", "At a charge of +1, it has 2 Ge at 2.52 Å, where S had 3 Ge at 2.43 Å (of which 1 Ge is now 3.39 Å away), and one Ge atom has moved 0.9 Å away from the defect's site.", "In DD-RSH-CAM some of the charge is in a band at a charge of 0, so that state is left out.", "The defect's own relaxation in DD-RSH-CAM gained 0.02 eV at +1.", "These further numbers aren't settled. A state at a charge of 0 isn't counted, since some of the charge is in a band. If it is counted, then by DD-RSH-CAM's own states, at +1 and 0, (+1/0) lies 0.12 eV below the conduction-band bottom. The energy of so spread an electron depends on the cell. At its one k-point, the perfect crystal's lowest empty level lies 0.14 eV above the conduction-band bottom, and the electron gains up to 0.13 eV by exchange with itself.", "A shallow level's depth isn't the hybrid's own, since the model takes the mass and permittivity that the study in r²SCAN used."]}, "run_times": ["HSE06 single point, with a search for lower states, in our DFT code (64 atoms): 1,267 s on 8 vCPUs (Intel Xeon).", "HSE06 relaxation, with a search for lower states, in our DFT code, 3 runs (64 atoms): 297 to 905 s each on 8 vCPUs (AMD EPYC, Intel Xeon).", "HSE06 band edges of the host in our DFT code, 2 runs (16 atoms): 51 to 62 s each on 16 vCPUs (AMD EPYC, Intel Xeon).", "HSE06 relaxation of the host's own cell in our DFT code (16 atoms): 236 s on 8 vCPUs (Intel Xeon).", "DD-RSH-CAM single point, with a search for lower states, in our DFT code (64 atoms): 683 s on 8 vCPUs (AMD EPYC).", "DD-RSH-CAM relaxation, with a search for lower states, in our DFT code, 3 runs (64 atoms): 427 to 2,376 s each on 8 vCPUs (AMD EPYC, Intel Xeon).", "DD-RSH-CAM band edges of the host in our DFT code, 2 runs (16 atoms): 79 to 171 s each on 16 vCPUs (AMD EPYC, Intel Xeon).", "DD-RSH-CAM relaxation of the host's own cell in our DFT code (16 atoms): 495 s on 8 vCPUs (Intel Xeon).", "HSE06 single point of a reference in our DFT code, 2 runs (2 to 32 atoms): 5 to 67 s each on 8 vCPUs (AMD EPYC).", "r²SCAN+rVV10 single point, with a search for lower states, in our DFT code, 2 runs (64 atoms): 70 to 227 s each on 8 vCPUs (AMD EPYC, Intel Xeon).", "r²SCAN+rVV10 single point of a reference in our DFT code, 2 runs (2 to 32 atoms): 4 to 9 s each on 8 vCPUs (AMD EPYC, Intel Xeon)."]}